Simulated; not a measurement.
{"material": "amorphous SiO₂/largely crystalline HfO₂ with an oxide layer of 50% Mg and 50% Nb, at 10.9×10¹⁴ cations/cm²", "family": "thinner and thicker dipole layers between amorphous silica and largely crystalline hafnia", "design": {"dopant": "Mg", "codopant": "Nb", "share": 50, "cations": 12}, "added_cations_1e14_per_cm2": {"Mg": 5.44, "Nb": 5.44}, "method": "Learned potentials made this structure. NEP89 quenched the two films, and PET-MAD relaxed them, and then, with every mass set to 25 u, melted the middle of the stack at 5000 K, held it at 3200 K for 4.5 ps, cooled it to 1400 K in 9 ps and then to 100 K, and relaxed it. r²SCAN at 500 eV (PAW, Γ point, dipole correction) then relaxed it for up to 12 steps, towards 0.12 eV/Å. Atoms tagged 0 stayed where the potentials put them, and those tagged 2 moved as one body. The undoped stacks' and crystalline oxides' values were calculated beforehand in the DFT code, with the same PAW files. A threshold shift is the vacuum step of a blank, which is the same stack with a layer of HfO₂, less this stack's. The blank's layer has as many cations as this one. What HSE06 adds to the blank is taken from a blank with eight. No cell was tested for whether bonds still join the silica to the hafnia.", "check_against_measurements": "At this dose the method failed its check. With La, Al and Y, mean shifts from the blank were 0.37 V off, where predicting no shift gives 0.29, though the three came out in the measured order. From the stack with no layer, which wasn't the check's zero, they were 0.20 V off. The measured values were interpolated or scaled from other doses, and the other elements and quantities are unchecked at this one. Measured with Mg alone, in other stacks: −0.2 V (Ritzenthaler et al., ICICDT 2015) and −0.5 V (Sato et al., VLSI Symposium 2008), both at unknown doses. No measured shift was compared for Nb.", "limits": "There is no silicon channel, gate metal or fixed charge, and the layer was put at the interface by hand. The potentials have no explicit long-range electrostatics. PET-MAD's energies favour large dipoles more than r²SCAN's do, so it probably exaggerates differences between layers. The slab's free faces can set its gap. The melt's height is fixed by an assumed volume for each oxide, which the added thickness mostly repeats.", "note": "This is one small glass. Its step scatters from glass to glass by 0.6 to 1.2 V, depending on the layer, so only the mean of many is a prediction. A state's shares are as the DFT code divides it among the atoms, and another division would give other shares.", "zero_of_the_shifts": "The blank only adds HfO₂ to HfO₂, which should shift nothing, yet its vacuum step lies 0.41 ± 0.05 V from that of the stack with no layer, for an unknown cause. So the zero of these shifts is unsure by about that much, and those from the blank were mostly more negative than the measured ones. This layer's mean shift is negative from the blank and positive from the stack with no layer, so the calculation doesn't show which way it moves a threshold.", "threshold_shift_of_all_cells_V": {"mean": -0.16, "standard_error": 0.075, "cells": 128, "mean_from_the_stack_with_no_layer": 0.25}, "r2SCAN": {"vacuum_step_hafnia_less_silica_eV": -0.758, "slab_gap_eV": 2.309, "highest_filled_state_shares": {"O": 0.95, "Si": 0.0, "Hf": 0.05, "Mg": 0.0, "Nb": 0.0}, "lowest_empty_state_shares": {"O": 0.34, "Si": 0.01, "Hf": 0.03, "Mg": 0.01, "Nb": 0.62}, "threshold_shift_V": -0.651, "largest_force_left_eV_per_angstrom": 0.051, "dopants": {"Mg": {"effective_coordination_number": 4.02, "oxygen_bond_angstrom": 2.012, "share_of_its_oxygens_on_Si": 0.46, "share_of_its_oxygens_on_Hf": 0.5}, "Nb": {"effective_coordination_number": 4.68, "oxygen_bond_angstrom": 1.929, "share_of_its_oxygens_on_Si": 0.16, "share_of_its_oxygens_on_Hf": 0.64}}, "Si_O_Si_bridges": 42, "oxygens_on_one_Si": 12, "O_O_bonds": 0}, "structure_from_the_learned_potentials": {"cell_angstrom": [10.5, 10.5, 30.0], "elements": "O O Si O O O O O O O Si O O O Si Si O O Si Si O O Si Si O O Si O Si Si O Si Si Si Si Si O Si Si O Si O Si O O O O O Si O O O O O O Si O O O O O O O Si O O Si O O O O O Hf O O Hf O O O O O Hf Hf Hf O Hf O O O O Hf O O O Hf O O Hf Hf O O O O O O O Hf O O O Hf Hf Hf O O O O O O O O Hf O O O Hf Hf Hf O Hf O Hf O O Hf O O O O Hf Hf Hf O O O O O Mg O O O O Nb Nb Mg O O O Nb Nb O O O O Mg Mg O O O Mg O O O Nb O Mg Nb", "tags": "010111010010110100001001011111000111000000000101000011110111110111111000211212212211112222212211112211211212211121122121221121121222211211221221111111111111111111111111111111111", "positions_angstrom": [[8.918, 8.432, 8.278], [6.084, 0.732, 13.641], [9.775, 1.052, 7.044], [7.719, 10.099, 9.976], [9.827, 8.807, 10.723], [5.652, 0.908, 11.147], [4.837, 8.443, 7.876], [0.93, 5.746, 14.334], [6.283, 1.078, 8.492], [0.777, 1.049, 6.457], [6.797, 7.715, 11.966], [5.702, 6.305, 5.448], [1.872, 1.862, 9.204], [4.966, 6.475, 9.848], [7.134, 6.383, 6.32], [10.267, 9.912, 11.867], [3.78, 4.45, 5.193], [2.109, 9.531, 5.332], [1.842, 8.138, 6.173], [5.511, 2.351, 7.846], [7.97, 7.807, 13.095], [2.535, 3.349, 7.146], [4.111, 5.93, 5.843], [8.756, 3.401, 10.304], [6.579, 3.515, 7.623], [9.605, 7.216, 15.069], [0.457, 1.495, 9.813], [2.373, 4.36, 9.609], [8.14, 6.922, 14.431], [8.501, 8.696, 9.8], [4.159, 5.885, 7.467], [8.142, 3.76, 7.345], [2.794, 3.078, 8.715], [0.992, 4.466, 13.325], [2.102, 5.497, 10.752], [8.577, 4.095, 13.178], [8.94, 2.442, 6.745], [2.239, 0.499, 6.03], [9.228, 8.556, 6.687], [8.087, 7.658, 5.918], [5.133, 6.892, 8.31], [8.111, 5.044, 6.32], [3.501, 2.99, 5.882], [4.367, 2.756, 8.915], [4.866, 2.257, 6.372], [0.736, 0.348, 10.904], [2.849, 6.98, 5.524], [5.527, 4.099, 11.203], [3.508, 9.333, 8.205], [3.264, 0.193, 7.311], [6.653, 6.576, 7.862], [2.259, 8.384, 7.742], [7.512, 7.629, 10.507], [10.091, 3.58, 13.577], [7.692, 9.298, 17.483], [5.287, 10.449, 12.456], [0.204, 7.961, 6.23], [0.956, 4.91, 11.799], [7.611, 2.23, 10.495], [5.892, 6.436, 12.262], [5.847, 9.007, 12.122], [9.149, 0.132, 12.695], [8.663, 4.085, 8.856], [6.821, 0.888, 9.983], [3.345, 9.587, 9.756], [8.484, 4.366, 11.581], [4.965, 5.565, 11.224], [10.199, 2.727, 10.532], [7.687, 2.786, 13.587], [9.102, 10.183, 6.435], [2.8, 1.732, 5.099], [9.939, 0.973, 8.664], [10.318, 8.024, 24.474], [7.928, 4.241, 18.949], [8.477, 10.261, 21.205], [6.818, 2.776, 24.476], [0.002, 7.398, 20.192], [1.571, 4.069, 24.848], [3.318, 1.301, 23.087], [3.544, 7.562, 20.354], [10.316, 9.275, 22.89], [3.318, 2.774, 24.474], [6.888, 0.306, 20.287], [1.297, 0.925, 19.351], [10.052, 10.29, 19.088], [4.908, 4.356, 17.756], [8.568, 1.63, 24.901], [3.318, 6.552, 23.089], [6.819, 6.551, 23.088], [8.567, 9.319, 24.848], [8.568, 5.438, 23.376], [7.511, 7.213, 19.586], [10.319, 6.553, 23.085], [1.567, 1.628, 24.899], [3.269, 4.085, 20.68], [3.114, 5.08, 18.831], [1.411, 7.074, 17.166], [3.821, 0.691, 17.254], [3.318, 8.025, 24.476], [5.068, 1.628, 24.9], [5.172, 5.417, 21.214], [5.055, 0.285, 21.314], [10.318, 1.302, 23.088], [1.714, 0.535, 17.407], [10.335, 9.553, 16.511], [5.069, 6.878, 24.9], [0.047, 5.719, 16.359], [6.817, 9.274, 22.892], [10.317, 4.026, 22.894], [5.556, 6.321, 18.171], [5.514, 7.127, 20.035], [7.215, 7.401, 17.431], [6.82, 8.024, 24.475], [4.04, 4.925, 15.963], [8.954, 6.554, 17.532], [5.064, 4.069, 24.849], [8.565, 4.071, 24.85], [1.899, 8.835, 18.972], [6.818, 1.302, 23.089], [5.084, 3.535, 19.603], [8.57, 6.878, 24.901], [5.068, 0.188, 23.376], [8.426, 5.21, 21.242], [3.113, 1.223, 15.279], [3.318, 4.025, 22.891], [1.801, 6.719, 19.43], [6.821, 3.989, 20.788], [1.567, 0.189, 23.373], [1.595, 10.404, 21.101], [5.068, 5.439, 23.376], [5.067, 9.319, 24.849], [8.567, 0.19, 23.375], [6.818, 4.024, 22.893], [6.961, 7.147, 15.502], [3.556, 9.606, 20.647], [1.566, 9.319, 24.847], [1.892, 5.464, 21.094], [0.351, 5.257, 18.603], [3.318, 9.273, 22.891], [10.318, 2.775, 24.476], [9.19, 6.03, 19.599], [1.567, 5.439, 23.376], [1.567, 6.878, 24.901], [3.425, 0.566, 19.233], [9.241, 4.15, 16.413], [3.557, 9.254, 16.867], [7.708, 1.214, 18.483], [0.693, 7.68, 13.942], [3.625, 2.775, 17.289], [0.998, 9.065, 12.583], [5.677, 0.756, 16.423], [1.887, 8.919, 14.974], [3.072, 3.466, 15.434], [8.496, 2.986, 17.634], [1.844, 8.715, 10.534], [10.211, 2.295, 18.24], [7.159, 2.163, 20.796], [3.419, 5.613, 11.725], [1.7, 8.991, 17.062], [2.269, 0.028, 14.04], [1.627, 6.888, 10.23], [6.548, 3.317, 16.783], [1.459, 4.064, 16.298], [1.956, 2.761, 19.913], [10.157, 9.245, 20.904], [1.429, 3.685, 18.225], [4.985, 2.93, 14.608], [0.841, 1.051, 13.895], [5.554, 9.081, 19.65], [6.211, 2.657, 12.121], [8.532, 1.42, 15.989], [8.119, 5.356, 14.007], [3.692, 10.474, 12.735], [6.37, 1.945, 15.229], [2.275, 3.555, 13.705], [9.431, 1.496, 14.043], [9.053, 0.026, 17.485]]}, "structure_after_r2SCAN": {"cell_angstrom": [10.5, 10.5, 30.0], "elements": "O O Si O O O O O O O Si O O O Si Si O O Si Si O O Si Si O O Si O Si Si O Si Si Si Si Si O Si Si O Si O Si O O O O O Si O O O O O O Si O O O O O O O Si O O Si O O O O O Hf O O Hf O O O O O Hf Hf Hf O Hf O O O O Hf O O O Hf O O Hf Hf O O O O O O O Hf O O O Hf Hf Hf O O O O O O O O Hf O O O Hf Hf Hf O Hf O Hf O O Hf O O O O Hf Hf Hf O O O O O Mg O O O O Nb Nb Mg O O O Nb Nb O O O O Mg Mg O O O Mg O O O Nb O Mg Nb", "tags": "010111010010110100001001011111000111000000000101000011110111110111111000211212212211112222212211112211211212211121122121221121121222211211221221111111111111111111111111111111111", "positions_angstrom": [[8.918, 8.432, 8.278], [6.21, 0.656, 13.637], [9.775, 1.052, 7.044], [7.746, 10.083, 9.972], [9.866, 8.782, 10.719], [5.717, 0.882, 11.158], [4.837, 8.443, 7.876], [1.103, 5.674, 14.328], [6.283, 1.078, 8.492], [0.777, 1.049, 6.457], [6.887, 7.649, 11.974], [5.702, 6.305, 5.448], [1.889, 1.85, 9.199], [5.001, 6.455, 9.848], [7.134, 6.383, 6.32], [10.33, 9.868, 11.865], [3.78, 4.45, 5.193], [2.109, 9.531, 5.332], [1.842, 8.138, 6.173], [5.511, 2.351, 7.846], [8.07, 7.719, 13.092], [2.535, 3.349, 7.146], [4.111, 5.93, 5.843], [8.794, 3.387, 10.295], [6.579, 3.515, 7.623], [9.749, 7.114, 15.04], [0.476, 1.476, 9.805], [2.386, 4.37, 9.585], [8.27, 6.84, 14.43], [8.534, 8.681, 9.806], [4.159, 5.885, 7.467], [8.142, 3.76, 7.345], [2.794, 3.078, 8.715], [1.139, 4.398, 13.317], [2.166, 5.484, 10.754], [8.708, 4.031, 13.172], [8.94, 2.442, 6.745], [2.239, 0.499, 6.03], [9.228, 8.556, 6.687], [8.087, 7.658, 5.918], [5.133, 6.892, 8.31], [8.111, 5.044, 6.32], [3.501, 2.99, 5.882], [4.367, 2.756, 8.915], [4.866, 2.257, 6.372], [0.762, 0.328, 10.892], [2.849, 6.98, 5.524], [5.602, 4.057, 11.19], [3.508, 9.333, 8.205], [3.264, 0.193, 7.311], [6.653, 6.576, 7.862], [2.259, 8.384, 7.742], [7.575, 7.586, 10.505], [10.227, 3.528, 13.561], [7.915, 9.171, 17.508], [5.404, 10.395, 12.455], [0.204, 7.961, 6.23], [1.049, 4.864, 11.801], [7.665, 2.207, 10.486], [5.963, 6.383, 12.258], [5.954, 8.951, 12.126], [9.224, 0.07, 12.722], [8.663, 4.085, 8.856], [6.858, 0.881, 9.972], [3.373, 9.597, 9.753], [8.558, 4.34, 11.589], [5.037, 5.525, 11.209], [10.243, 2.724, 10.517], [7.834, 2.711, 13.578], [9.102, 10.183, 6.435], [2.8, 1.732, 5.099], [9.939, 0.973, 8.664], [10.543, 7.883, 24.437], [8.149, 4.114, 18.923], [8.704, 10.135, 21.161], [7.042, 2.635, 24.44], [0.229, 7.279, 20.16], [1.795, 3.928, 24.811], [3.542, 1.16, 23.05], [3.779, 7.442, 20.329], [10.541, 9.134, 22.854], [3.542, 2.634, 24.437], [7.112, 0.163, 20.254], [1.516, 0.819, 19.324], [10.28, 10.178, 19.035], [5.094, 4.241, 17.736], [8.793, 1.489, 24.864], [3.542, 6.41, 23.052], [7.044, 6.41, 23.051], [8.791, 9.178, 24.812], [8.793, 5.297, 23.339], [7.741, 7.1, 19.592], [10.543, 6.412, 23.048], [1.791, 1.487, 24.862], [3.492, 3.963, 20.656], [3.31, 4.954, 18.795], [1.605, 6.955, 17.103], [4.0, 0.579, 17.211], [3.543, 7.884, 24.439], [5.292, 1.488, 24.863], [5.391, 5.275, 21.176], [5.274, 0.157, 21.274], [10.542, 1.161, 23.051], [1.906, 0.413, 17.371], [10.54, 9.412, 16.474], [5.293, 6.738, 24.864], [0.22, 5.607, 16.335], [7.042, 9.133, 22.855], [10.542, 3.885, 22.857], [5.776, 6.172, 18.208], [5.752, 7.007, 20.058], [7.404, 7.28, 17.447], [7.044, 7.882, 24.438], [4.239, 4.817, 15.945], [9.128, 6.413, 17.513], [5.288, 3.928, 24.812], [8.789, 3.93, 24.814], [2.134, 8.695, 18.93], [7.043, 1.16, 23.052], [5.287, 3.402, 19.573], [8.795, 6.737, 24.864], [5.292, 0.047, 23.339], [8.662, 5.058, 21.21], [3.263, 1.139, 15.243], [3.542, 3.884, 22.854], [2.018, 6.595, 19.411], [7.046, 3.848, 20.762], [1.791, 0.048, 23.336], [1.811, 10.277, 21.058], [5.292, 5.298, 23.339], [5.292, 9.178, 24.812], [8.791, 0.049, 23.338], [7.042, 3.883, 22.856], [7.119, 7.08, 15.524], [3.779, 9.483, 20.612], [1.79, 9.178, 24.81], [2.116, 5.348, 21.064], [0.564, 5.148, 18.575], [3.542, 9.132, 22.854], [10.542, 2.634, 24.44], [9.409, 5.912, 19.586], [1.792, 5.298, 23.339], [1.791, 6.737, 24.864], [3.634, 0.434, 19.183], [9.44, 4.019, 16.373], [3.753, 9.145, 16.81], [7.96, 1.094, 18.455], [0.834, 7.614, 13.924], [3.792, 2.668, 17.267], [1.08, 9.027, 12.558], [5.856, 0.66, 16.389], [2.054, 8.852, 14.925], [3.265, 3.368, 15.397], [8.73, 2.862, 17.626], [1.915, 8.713, 10.572], [10.442, 2.21, 18.221], [7.368, 2.025, 20.745], [3.493, 5.564, 11.715], [1.907, 8.855, 17.028], [2.389, -0.03, 14.006], [1.69, 6.89, 10.275], [6.729, 3.203, 16.765], [1.657, 3.97, 16.263], [2.18, 2.646, 19.882], [10.39, 9.126, 20.869], [1.663, 3.591, 18.198], [5.173, 2.858, 14.552], [0.967, 1.0, 13.85], [5.781, 8.954, 19.611], [6.252, 2.632, 12.188], [8.706, 1.316, 15.956], [8.227, 5.271, 14.022], [3.804, 10.397, 12.709], [6.558, 1.874, 15.227], [2.424, 3.482, 13.68], [9.573, 1.445, 14.033], [9.268, -0.104, 17.436]]}, "run_times": ["melt and quench of 2 cells with the learned potential PET-MAD, 64 runs (177 atoms): 2,523 to 6,088 s each on 4 vCPUs (AMD EPYC, Intel Xeon).", "r²SCAN relaxation, 128 runs (177 atoms): 108 to 919 s each on 16 vCPUs (AMD EPYC, Intel Xeon).", "HSE06 single point, 4 runs (177 atoms): 481 to 632 s each on 16 vCPUs (AMD EPYC)."]}